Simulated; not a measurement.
{"formula": "Ca2NAt", "space_group": "R-3m", "property": "refractive index and optical absorption", "method": {"name": "r²SCAN with spin–orbit coupling, by independent particles, with the shift that would give HSE06's gap without the coupling, and without excitons, local fields or phonons", "program": "dft", "known_error": "In our tests it missed 15 measured gaps of compounds of Tl, Pb or Bi by 0.4 eV on average, mostly too low, and eight refractive indices were 4% too high."}, "notes": ["Each transition is smeared by 0.1 eV, which limits how well an onset is placed.", "The remaining notes are on the crystal's structure and ground state.", "Nearly all the compounds of At from which the hull is built are copies of like elements' compounds, so a missing competing phase is likelier than usual.", "Spin–orbit coupling, left out unless a result names it, is strong in At. In our r²SCAN tests it raised four astatides' formation energies by 0.2 eV per At atom, lowered KAtF₄'s by as much, and narrowed the astatides' gaps by up to 0.9 eV.", "The gap in r²SCAN is typically 20 to 30% too narrow, by our tests.", "With spin–orbit coupling a gap in r²SCAN is usually too narrow, so it needn't be nearer the real one than the gap without."], "caution": "Some of these results are doubtful; see the notes after them.", "structure": {"cell": {"a": 3.851, "c": 22.293}, "sites": [["Ca", "6c", 0, 0, 0.2803], ["N", "3a", 0, 0, 0], ["At", "3b", 0, 0, 0.5]], "relaxed_in": "r²SCAN", "starting_structure": "a guess, made by putting other elements into another crystal's structure, with its cell estimated from like compounds, by learned potentials and a fit to DFT's volumes"}, "values": {"refractive_index_at_long_wavelengths": 2.41, "electronic_permittivity": 5.79, "refractive_index_at_589_nm": 2.6, "refractive_index_at_589_nm_by_polarisation": {"across c": 2.57, "along c": 2.66}, "birefringence_at_long_wavelengths": 0.066, "birefringence_at_589_nm": 0.092, "abbe_number": null, "onset_of_direct_absorption_at_1_per_μm_eV": 2.68, "onset_above_band_gap_eV": 1.07, "onset_of_direct_absorption_at_10_per_μm_eV": 3.31, "direct_absorption_at_589_nm_per_μm": 0.66, "efficiency_of_an_ideal_solar_cell_0.5_μm_thick_by_direct_absorption_percent": 14.6}, "ground_state": {"method": "r²SCAN", "program": "dft", "energy_above_hull_meV_per_atom": 0, "magnetic_order": "none"}, "notes_on_the_results": {"notes": ["Every transition is moved up by 0.20 eV, which without the coupling would make the least direct gap 2.51 eV, as in HSE06. The coupling narrows r²SCAN's least direct gap by 0.91 eV, to 1.40 eV, which the shift makes 1.60 eV. It narrows r²SCAN's band gap by 0.91 eV, and the same change turns the 2.51 eV in HSE06 into 1.60 eV.", "Direct absorption that is under 1 per μm, but can still matter in a thick piece, begins at the least direct gap of 1.60 eV. The absorption at 589 nm is rough: near that height above the edge, a sum on this k-mesh without the coupling is up to 20% off the converged absorption. The absorption that is given below without the coupling is the converged one.", "Some polarisation reaches 1 per μm at 2.12 eV, and at 2.85 eV all of them do, a spread of 0.73 eV. By axis, it is first reached at 2.12 eV across c and 2.85 eV along c. In between, the strongest absorption falls back to 0.89 per μm, at 2.27 eV.", "Up to 9 eV, the mean ε₂, smoothed by 0.1 eV, has peaks of 8.1 at 3.9 eV, 6.6 at 6.2 eV and 6.6 at 7.2 eV.", "Light of 589 nm lies above the direct gap, so the index there is the real part of a complex one, which we haven't tested and which can change fast with the wavelength. The mean index rises by 0.1575 from 656 to 486 nm, for an Abbe number of 10.2, which doesn't count, since the crystal absorbs at or near those wavelengths.", "Sunlight (AM1.5G) offers 25.3 mA/cm² above the band gap of 1.60 eV, of which a film 500 nm thick on a mirror, with no reflection at its front, absorbs 12.4. With only the radiative loss of a perfect absorber with that gap, a film's efficiency would be 14.6%.", "Without the coupling, by the same functional and shift, absorption would reach 1 per μm at 2.68 eV, which is 0.17 eV above its band gap of 2.51 eV; the spread between polarisations would be 0.55 eV; the index at 589 nm would be 2.56; a film's efficiency would be 8.9%.", "HSE06's own gap with the coupling is 1.49 eV, where this spectrum takes 1.60."]}, "run_times": {"this_property": ["r²SCAN single point (4 atoms, 100 k-points): 6 s on 4 vCPUs (Intel Xeon).", "HSE06 single point with band energies (4 atoms, 100 k-points, bands at 2 k-points): 17 s on 16 vCPUs (Intel Xeon).", "r²SCAN+SOC single point with band energies (4 atoms, 100 k-points, with a search for the band edges over many further k-points): 20 s on 16 vCPUs (Intel Xeon).", "r²SCAN+SOC single point with independent-particle optics (4 atoms, 256 k-points, 32,000-point k-mesh for the optics, 58 empty bands): 17 min on 32 vCPUs (Intel Xeon).", "r²SCAN single point with independent-particle optics (4 atoms, 256 k-points, 32,000-point k-mesh for the optics, 29 empty bands): 4.0 min on 16 vCPUs (Intel Xeon).", "r²SCAN single point with independent-particle optics (4 atoms, 242 k-points, 29 empty bands, k·p interpolation between the k-points): 9.3 min on 4 vCPUs (Intel Xeon).", "Together these used 11 vCPU-hours."]}}